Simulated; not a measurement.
{"formula": "LaSi2P6", "space_group": "Cmc2_1", "property": "point defect", "of": {"defect": "interstitial H"}, "method": {"name": "r²SCAN supercell at one k-point, searched from several starting structures in PBEsol, corrected for its size, and set against HSE06's band edges", "program": "VASP 6.6.1, with our DFT code for the band edges and the permittivity, and pydefect 0.10.1 for the correction", "known_error": "This sort of defect wasn't checked systematically, but donors' levels deeper than 0.1 eV were 0.4 eV from measured ones on average, and anion vacancies' 0.6 eV; formation energies were 0.5 eV off for Schottky and Frenkel pairs, nearly all in halides, and a like calculation of neutral oxygen vacancies was 0.8 eV off."}, "notes": ["Charges from +1 to −1 were calculated, in a supercell of 72 atoms whose images lie 10.2 Å apart. There, at one mean-value k-point, away from Γ, VASP relaxed twelve defect structures with PBEsol, and then, with r²SCAN, the best at each charge that the defect held. A relaxation stops, often at its first step in the second functional, once it is predicted to gain under 4 meV more in the first or 8 meV in the second, and that gain is counted. One that runs out of steps may have up to 50 meV left. The size correction (after Kumagai and Oba) uses a static permittivity of 13.4 to 15.2 by axis.", "H₂ is taken as no richer than at 1000 K and 1 bar, and all else is at 0 K.", "Only its likeliest places were calculated, so a lower one may have been missed. Only the nearest neighbours are listed, so longer bonds may be left out."], "caution": "Some of these results are doubtful; see the notes after them.", "structure": {"cell": {"a": 10.183, "b": 28.373, "c": 10.474}, "sites": [["La", "4a", 0, 0.0413, 0], ["La", "4a", 0, 0.234, 0.4611], ["La", "4a", 0, 0.31, 0.9804], ["La", "4a", 0, 0.4187, 0.575], ["Si", "8b", 0.1608, 0.0807, 0.3981], ["Si", "8b", 0.1707, 0.4336, 0.2164], ["Si", "8b", 0.1712, 0.1785, 0.1899], ["Si", "8b", 0.1772, 0.1649, 0.8569], ["P", "4a", 0, 0.0429, 0.2981], ["P", "4a", 0, 0.0774, 0.7182], ["P", "4a", 0, 0.1554, 0.7239], ["P", "4a", 0, 0.2267, 0.1732], ["P", "4a", 0, 0.3173, 0.6979], ["P", "4a", 0, 0.3455, 0.3666], ["P", "4a", 0, 0.4257, 0.9362], ["P", "4a", 0, 0.4683, 0.113], ["P", "8b", 0.1537, 0.0478, 0.5964], ["P", "8b", 0.1553, 0.3547, 0.223], ["P", "8b", 0.1604, 0.458, 0.8238], ["P", "8b", 0.1653, 0.2669, 0.6898], ["P", "8b", 0.1995, 0.4707, 0.4014], ["P", "8b", 0.2035, 0.156, 0.3953], ["P", "8b", 0.2053, 0.1233, 0.0386], ["P", "8b", 0.2063, 0.2415, 0.8851]], "relaxed_in": "r²SCAN", "starting_structure": "a calculated one from the Materials Project"}, "values": {"host_band_gap_eV": 1.46, "stable_charges": [1, -1], "transition_levels": [{"charges": "+1/-1", "above_valence_band_eV": 0.99, "below_conduction_band_eV": 0.47}], "formation_energy_with_fermi_level_at_valence_band_top_eV": {"+1": 0.45, "-1": 2.42}, "formation_energy_with_fermi_level_in_mid_gap_eV": 1.18, "growth_for_these_energies": {"favours_the_defect": "most", "chemical_potentials_from_elements_at_0_K_eV": {"H": -0.71}, "in_equilibrium_with": ["H₂ gas at 1000 K and 1 bar"]}}, "ground_state": {"method": "r²SCAN", "program": "our DFT code", "energy_above_hull_meV_per_atom": 0, "magnetic_order": "none"}, "notes_on_the_results": {"notes": ["Aligned by the mean electrostatic potential, HSE06's valence-band top lies 0.22 eV below r²SCAN's, and its conduction-band bottom 0.13 eV above r²SCAN's, whose gap is 1.10 eV with the supercell's settings. Unless it is said below, a deep level stays put while those edges move, so its depth changes by that edge's shift.", "The level (+1/−1) takes more than one electron at once (negative U), and there the charge 0 lies 0.41 eV higher by a hydrogen-like estimate.", "At a charge of +1, it has 1 P at 1.43 Å. At a charge of −1, it has 1 P at 1.47 Å.", "Much of the conduction-band bottom lies on La, whose 4f levels r²SCAN misplaces, so the defect's levels are less sure than usual.", "H is bonded at −1 as it is at +1, so it isn't a hydride there, and the two electrons are on the host.", "The remaining notes are on the crystal's structure and ground state.", "At its size, the gap in r²SCAN is typically 20 to 40% too narrow, by our tests, and can be under half the real one."]}, "run_times": {"this_property": ["Our DFT code, r²SCAN single point (72 atoms, 15 k-points): 26 s on 16 vCPUs (AMD EPYC).", "Our DFT code, HSE06 single point with band energies (72 atoms, 6 k-points, bands at 3 k-points): 45 min on 32 vCPUs (AMD EPYC).", "Our DFT code, r²SCAN single point with band energies (72 atoms, 15 k-points, bands at 4 k-points): 34 s on 16 vCPUs (AMD EPYC).", "Our DFT code, r²SCAN DFPT Γ-point phonons, permittivity and Born charges with their ground state (72 atoms, 3×3×3 k-mesh, further k-points of its own for the field's response): 34 min on 16 vCPUs (AMD EPYC).", "pydefect, finite-size charge corrections, 12 runs: 2 to 3 s each on 4 vCPUs (AMD EPYC), summing to 30 s.", "Its runs, timed or not, include those on the perfect crystal, and any on an element, but not those behind its hull of competing phases."]}}